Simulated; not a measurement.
{"formula": "Fe6Pd12Au", "space_group": "R-3", "property": "relaxed structure and formation energy", "method": {"name": "r²SCAN", "program": "dft", "known_error": "On magnetic metals in our tests, it missed measured formation enthalpies by 0.08 eV per atom and volumes by 2% on average. Its competing phases and elements may have used any of our builds. Put on one zero, their energies agreed within 0.13 meV per atom in nine of ten, but about one magnetic run in fifty ended in another state."}, "notes": ["A learned potential took the relaxation's first steps, and DFT finished it. No distortion of lower symmetry was looked for, except any that an order of spins or orbitals brings, so the crystal may be unstable against one.", "The values with spin–orbit coupling rest on a further run, with no atom moved and the spins started along c. All the others leave it out.", "The hull is built from a list of measured and predicted phases of these elements, in the same method. Most of those were relaxed by a learned potential and then loosely by DFT, which in a few left the potential's cell as it was.", "In our tests the cohesive energies of 22 transition metals missed by 0.4 eV per atom on average, and a compound carries its elements' errors in proportion.", "The states at the Fermi level are averaged over about 0.1 eV.", "A label such as Pd1 counts that element's sites, in the structure's order.", "The formation energy is relative to ferromagnetic bcc Fe, fcc Pd (ferromagnetic in r²SCAN, unlike the real metal; the moments lower that metal by about 10 meV per Pd atom) and fcc Au.", "Our list of phases has no other structure of this formula, so none was compared.", "r²SCAN puts the magnetic metals Cr, Fe and Co too low in energy beside many of their compounds, so one that has been made can seem unstable, most of all where that element is among its competing phases. In our tests, the formation energies of CoSb, Co₂P, Zr₂Co, HfCo₂, FeGe, FeSi and Cr₃Si lay about 0.1 to 0.2 eV per atom above measured ones, but those of Pt's alloys with Cr or Fe (CrPt₃, FePt, FePt₃ and Fe₃Pt) lay about as far below.", "r²SCAN can give a metal moments that are too large, or that the real one lacks, and can choose the wrong order."], "structure": {"cell": {"a": 11.917, "c": 6.674}, "sites": [["Fe", "18f", 0.0282, 0.2759, 0.3376], ["Pd", "18f", 0.0067, 0.1412, 0.6604], ["Pd", "18f", 0.0638, 0.5587, 0.6721], ["Au", "3a", 0, 0, 0]], "relaxed_in": "r²SCAN", "before_relaxation": {"source": "a calculated one from the Alexandria database", "space_group": "R-3", "cell": {"a": 11.987, "c": 6.73}, "sites": [["Fe", "18f", 0.0293, 0.2771, 0.3351], ["Pd", "18f", 0.0075, 0.1415, 0.66], ["Pd", "18f", 0.0635, 0.5584, 0.6727], ["Au", "3a", 0, 0, 0]]}}, "values": {"formation_energy_eV_per_atom": -0.121, "energy_above_hull_meV_per_atom": 40, "cohesive_energy_eV_per_atom": 4.36, "band_gap_eV": 0.0, "states_at_fermi_level_per_eV_per_atom": 0.61, "unenhanced_sommerfeld_coefficient_mJ_per_K2_per_mol_of_atoms": 1.44, "density_g_per_cm3": 10.98, "volume_Å3_per_atom": 14.4, "magnetic_order": "ferromagnetic", "kind_of_order_is_decided_in_this_method": true, "net_moment_μB_per_formula_unit": 23.33, "formation_energy_with_spin_orbit_eV_per_atom": -0.121, "band_gap_with_spin_orbit_eV": 0.0, "states_at_fermi_level_with_spin_orbit_per_eV_per_atom": 0.62, "dimensions_of_bonding": 3, "is_polar": false, "nearest_neighbours_Å": {"Fe–Pd": 2.62, "Pd–Au": 2.8}, "neighbours": {"Fe": "9 Pd at 2.62 to 2.80 Å and 3 Fe (2 at 2.72 and 1 at 2.87 Å) [cuboctahedron]", "Pd1": "4 Fe at 2.62 to 2.80 Å, 7 Pd at 2.68 to 2.87 Å and 1 Au at 2.80 Å [cuboctahedron]", "Pd2": "5 Fe at 2.63 to 2.75 Å, 6 Pd at 2.68 to 2.87 Å and 1 Au at 2.80 Å [cuboctahedron]", "Au": "12 Pd at 2.80 Å [cuboctahedron]"}, "shortest_distances_of_other_pairs_Å": {"Fe–Au": 3.86}, "lowest_mixture_of_other_formulas": [{"formula": "FePd2", "space_group": "I4/mmm", "share_of_atoms": 0.789, "formation_energy_eV_per_atom": -0.161, "structure_is_from": "Alexandria"}, {"formula": "FePd2Au", "space_group": "P4/mmm", "share_of_atoms": 0.21, "formation_energy_eV_per_atom": -0.16, "structure_is_from": "OQMD"}], "energy_above_that_mixture_meV_per_atom": 40}, "run_times": {"relaxation_and_ground_state": ["The learned potential PET-OMat, first guess at the structure, which DFT may not use (19 atoms): 10 s on 4 vCPUs (AMD EPYC).", "r²SCAN single point, 2 runs (19 atoms): 15 s (135 k-points, light settings) and 46 s (32 k-points, spin-polarised) on 4 vCPUs (Intel Xeon).", "r²SCAN single point, 15 runs (spin-polarised): from 17 s (19 atoms, 135 k-points, light settings) to 3.7 min (76 atoms, 64 k-points, light settings) on 16 vCPUs (Intel Xeon), summing to 21 min.", "r²SCAN relaxation, 3 runs (spin-polarised): from 29 s (19 atoms, 175 k-points, 4 steps) to 5.8 min (38 atoms, 75 k-points, 7 steps) on 16 vCPUs (Intel Xeon), summing to 8.3 min.", "r²SCAN single point with band energies (19 atoms, 392 k-points, bands at 154 k-points, spin-polarised): 4.8 min on 16 vCPUs (Intel Xeon).", "r²SCAN single point with density of states (19 atoms, 80 k-points, 640-point k-mesh for the density of states, spin-polarised): 49 s on 16 vCPUs (Intel Xeon).", "r²SCAN+SOC single point with density of states (19 atoms, 80 k-points, 640-point k-mesh for the density of states): 2.3 min on 16 vCPUs (Intel Xeon).", "Together these used 10 vCPU-hours."]}}